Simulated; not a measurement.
{"formula": "La9In3C2", "space_group": "P-3m1", "property": "surface energy and work function", "of": {"face": "(0 0 0 1)", "termination": "La3In, with C at 1.35 Å beneath it as cut"}, "method": {"name": "r²SCAN on a slab", "program": "dft", "known_error": "In our r²SCAN tests on four faces of Fe and Ni, work functions were 0.25 to 1.0 eV too low, and Fe's mean surface energy matched measurement; other magnets' are untested."}, "notes": ["The slab was started in the crystal's magnetic order, and no other was tried at the face.", "The surface stress is rough: in our test on one face of a metal, it went from 0.8 to 1.9 N/m with the mesh and the thickness.", "The cut breaks 12.9 La–In (3.68 Å) and 12.9 La–La (3.77 Å) bonds per nm², for the two new faces together.", "The slab is bare and stoichiometric. A learned potential (PET-OMat) chose its cut and starting positions, from which r²SCAN relaxed it. A reconstruction may have been missed, and no other thickness was tried.", "The remaining notes are on the crystal's structure and ground state.", "r²SCAN can give a metal moments that are too large, or that the real one lacks, and can choose the wrong order."], "caution": "Some of these results are doubtful; see the notes after them.", "values": {"surface_energy_J_per_m2": 0.72, "work_function_eV": 3.21, "tensile_surface_stress_averaged_over_directions_N_per_m": 0.9, "outer_atoms_move_out_from_slab_middle_A": {"La": 0.03, "In": -0.21}}, "structure": {"cell": {"a": 7.339, "c": 9.027}, "sites": [["La", "3e", 0.5, 0, 0], ["La", "6i", 0.1707, 0.8293, 0.329], ["In", "1a", 0, 0, 0], ["In", "2d", "1/3", "2/3", 0.6665], ["C", "2d", "1/3", "2/3", 0.1808]], "relaxed_in": "r²SCAN", "starting_structure": "a calculated one from the Alexandria database", "slab": {"atoms": 28, "thickness_A": 18.1, "surface_cell": {"a": 7.34, "b": 7.34, "gamma": 120.0}}}, "ground_state": {"method": "r²SCAN", "program": "dft", "energy_above_hull_meV_per_atom": 0, "magnetic_order": "ferromagnetic", "kind_of_order_is_decided_in_this_method": false}, "notes_on_the_results": {"notes": ["The final run leaves forces of up to 0.22 eV/Å, so the slab isn't fully relaxed.", "The final run lies 0.02 J/m² below the end of the relaxation, so it may be in another state of its spins or orbitals, in which the atoms weren't relaxed.", "The remaining notes are on the crystal's structure and ground state.", "The magnetic order is undecided, since a rougher run with opposed spins, which are slight within the atomic spheres, ended near or below parallel spins and wasn't followed up."]}, "run_times": {"this_property": ["The learned potential PET-OMat, first guess at the structure, which DFT may not use (14 atoms): 9 s on 4 vCPUs (Intel Xeon).", "The learned potential PET-OMat, screening and relaxations of candidate slabs, 3 runs (at most 96 atoms): from 60 s (1 face) to 4.0 min (12 faces) on 16 vCPUs (AMD EPYC), summing to 6.0 min.", "r²SCAN relaxation in a fixed cell, 4 runs (spin-polarised, cell with vacuum): from 2.3 min (28 atoms, 25 k-points, 5 steps) to 12 min (56 atoms, 10 k-points, 7 steps) on 16 vCPUs, summing to 23 min.", "r²SCAN single point, 8 runs (spin-polarised): from 79 s (14 atoms, 8×8×8 k-mesh) to 14 min (56 atoms, 24 k-points, cell with vacuum) on 16 vCPUs, summing to 47 min.", "Together these used 20 vCPU-hours.", "These runs were for 4 cuts of its faces together."]}}